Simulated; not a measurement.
{"formula": "LaScRh", "space_group": "P4/nmm", "property": "plasma frequency and Fermi velocity", "method": {"name": "r²SCAN", "program": "The DFT code and BoltzTraP2 26.3.1", "known_error": "In our tests on 28 metals, its plasma frequencies missed the measured ones by 13% in the median and were mostly too high, most of all in the magnets Fe and FeSn, at 1.7 and 2.6 times the measured."}, "notes": ["BoltzTraP2 interpolated the bands from 356 irreducible k-points. The sums over the Fermi surface are at 300 K, without spin–orbit coupling. The plasma frequency is Drude's, unscreened. All electrons are taken to have one mean free path λ, which isn't calculated. Correlations that make electrons heavier are left out."], "structure": {"origin_choice": 2, "cell": {"a": 4.696, "c": 6.509}, "sites": [["La", "2c", 0.25, 0.25, 0.3788], ["Sc", "2a", 0.75, 0.25, 0], ["Rh", "2c", 0.25, 0.25, 0.7779]], "relaxed_in": "r²SCAN", "starting_structure": "a calculated one from the Alexandria database"}, "values": {"plasma_frequency_eV": 3.91, "rms_fermi_velocity_1e5_m_per_s": 3.48, "resistivity_times_mean_free_path_1e-16_ohm_m2": 11.8, "lowest_plasma_frequency_eV": 3.49, "highest_plasma_frequency_eV": 4.64, "resistivity_times_mean_free_path_along_best_axis_1e-16_ohm_m2": 9.27, "resistivity_times_mean_free_path_along_worst_axis_1e-16_ohm_m2": 13.8}, "ground_state": {"method": "r²SCAN", "program": "dft", "energy_above_hull_meV_per_atom": 53, "magnetic_order": "none"}, "notes_on_the_results": {"notes": ["The plasma frequency is 3.49 eV in the ab plane and 4.64 along c, with a root mean square of 3.91. On their own k-mesh, these sums have 1.16 states per eV and atom at the Fermi level.", "The resistivity times λ is 13.8 × 10⁻¹⁶ Ω m² in the ab plane and 9.27 along c, with a harmonic mean of 11.8."]}, "run_times": {"this_property": ["r²SCAN single point with band energies, 2 runs (6 atoms, 294 k-points): 23 s (bands at 60 k-points) and 25 s (bands at 144 k-points) on 4 vCPUs (Intel Xeon).", "r²SCAN single point with band energies, 3 runs (6 atoms, 294 k-points): from 5 s (bands at 356 k-points) to 14 s (bands at 320 k-points) on 16 vCPUs, summing to 29 s.", "BoltzTraP2, band interpolation and Boltzmann transport, 3 runs (6 atoms, 6 bands): from 3 s (144 irreducible k-points) to 4 s (356 irreducible k-points) on 4 vCPUs (AMD EPYC), summing to 11 s.", "Together these used 12 vCPU-minutes."]}}